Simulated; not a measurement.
{"formula": "CaGa2Se4", "space_group": "Cccm", "property": "refractive index and optical absorption", "method": {"name": "r²SCAN+rVV10 by independent particles, moved to HSE06's gap, without excitons, local fields, phonons or spin–orbit coupling", "program": "dft", "known_error": "In our tests on 54 crystals with direct gaps over 1.2 eV, it missed the refractive index measured below the gap by 3% on average, while Abbe numbers were about a quarter too high, and absorption near the edge was often only half the measured."}, "notes": ["The onsets share the error of HSE06's gap. In our tests on 150 semiconductors to which it gave 1 to 4 eV, HSE06 missed the measured gap by 0.3 eV on average, and was up to about 1 eV too narrow in ionic ones.", "Coordinates of k are in the reciprocal axes of the conventional cell.", "The remaining notes are on the crystal's structure and ground state.", "The gap in r²SCAN+rVV10 is typically 20 to 30% too narrow, by our tests."], "structure": {"cell": {"a": 6.252, "b": 10.542, "c": 10.581}, "sites": [["Ca", "4a", 0, 0, 0.25], ["Ga", "8l", 0.0018, 0.2639, 0], ["Se", "8k", 0.25, 0.25, 0.1746], ["Se", "8l", 0.2296, 0.9236, 0]], "relaxed_in": "r²SCAN+rVV10", "starting_structure": "a calculated one from the Alexandria database"}, "values": {"refractive_index_at_long_wavelengths": 2.51, "electronic_permittivity": 6.31, "refractive_index_at_589_nm": 2.67, "refractive_index_at_589_nm_by_polarisation": {"along a": 2.83, "along b": 2.58, "along c": 2.58}, "birefringence_at_long_wavelengths": 0.215, "birefringence_at_589_nm": 0.256, "abbe_number": 13, "onset_of_direct_absorption_at_1_per_μm_eV": 3.55, "onset_above_band_gap_eV": 0.87, "onset_of_direct_absorption_at_10_per_μm_eV": 3.81, "direct_absorption_at_589_nm_per_μm": 0, "efficiency_of_an_ideal_solar_cell_0.5_μm_thick_by_direct_absorption_percent": 0.9}, "ground_state": {"method": "r²SCAN+rVV10", "program": "dft", "energy_above_hull_meV_per_atom": 10, "magnetic_order": "none"}, "notes_on_the_results": {"notes": ["Every transition is moved up by 0.60 eV, which makes the least direct gap 2.86 eV, as in HSE06. The band gap in HSE06 is 2.68 eV, and without phonons nothing is absorbed between the two.", "The transition across r²SCAN+rVV10's least direct gap, at the zone-boundary point k = (0, 1, 0), is forbidden or nearly so: its Kane energy 2|p|²/m is under 0.01 eV. The first transition at that point whose mean Kane energy is 1 eV or more lies 1.42 eV higher.", "Direct absorption that is under 1 per μm, but can still matter in a thick piece, begins at the least direct gap of 2.86 eV.", "Some polarisation reaches 1 per μm at 3.50 eV, and at 3.65 eV all of them do, a spread of 0.14 eV. By axis, it is first reached at 3.65 eV along a, 3.56 eV along b and 3.50 eV along c.", "Up to 10 eV, the mean ε₂, smoothed by 0.1 eV, has a peak of 12 at 6.1 eV.", "Sunlight (AM1.5G) offers 4.2 mA/cm² above the band gap of 2.68 eV, of which a film 500 nm thick on a mirror, with no reflection at its front, absorbs 0.4 by direct transitions. With only the radiative loss of a perfect absorber with that gap, a film's efficiency would be 0.9%.", "The remaining notes are on the crystal's structure and ground state.", "The crystal lies 10 meV per atom above another structure of this formula, a measured one (COD 1537523) in space group Fddd."]}, "run_times": {"this_property": ["HSE06 single point with band energies (14 atoms, 32 k-points, bands at 4 k-points): 29 s on 16 vCPUs (AMD EPYC).", "r²SCAN+rVV10 single point with independent-particle optics (14 atoms, 48 k-points, 24-point k-mesh for the optics, 174 bands, k·p interpolation between the k-points): 1.9 min on 4 vCPUs (AMD EPYC).", "r²SCAN+rVV10 single point with independent-particle optics (14 atoms, 48 k-points, 1 k-point for the optics, 35 empty bands): 36 s on 4 vCPUs (AMD EPYC).", "Together these used 18 vCPU-minutes."]}}